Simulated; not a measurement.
{"formula": "In2AsP", "space_group": "R3m", "property": "point defect", "of": {"defect": "interstitial P"}, "method": {"name": "r²SCAN+rVV10 supercell at one k-point, searched from several starting structures in PBEsol, corrected for its size, and set against HSE06's band edges", "program": "VASP 6.6.1, with our DFT code for the band edges and the permittivity, and pydefect 0.10.1 for the correction", "known_error": "This sort of defect wasn't checked systematically, but donors' levels deeper than 0.1 eV were 0.4 eV from measured ones on average, and anion vacancies' 0.6 eV; formation energies were 0.5 eV off for Schottky and Frenkel pairs, nearly all in halides, and a like calculation of neutral oxygen vacancies was 0.8 eV off."}, "caution": "Some of these results are doubtful; see the notes after them.", "structure": {"cell": {"a": 4.23, "c": 20.728}, "sites": [["In", "3a", 0, 0, 0], ["In", "3a", 0, 0, 0.4955], ["As", "3a", 0, 0, 0.6224], ["P", "3a", 0, 0, 0.1231]], "relaxed_in": "r²SCAN+rVV10", "starting_structure": "a calculated one from the Alexandria database"}, "values": {"host_band_gap_eV": 0.83, "stable_charges": [2, 1, 0], "transition_levels": [{"charges": "+2/+1", "above_valence_band_eV": 0.06, "below_conduction_band_eV": 0.77}, {"charges": "+1/0", "above_valence_band_eV": 0.24, "below_conduction_band_eV": 0.59}], "formation_energy_with_fermi_level_at_valence_band_top_eV": {"+3": 2.71, "+2": 2.56, "+1": 2.62, "0": 2.86, "-1": 4.04}, "formation_energy_with_fermi_level_in_mid_gap_eV": 2.86, "growth_for_these_energies": {"favours_the_defect": "most", "chemical_potentials_from_elements_at_0_K_eV": {"P": 0.0}, "in_equilibrium_with": ["the phases into which the crystal would decompose, in its place", "elemental P"]}, "opposite_growth": {"chemical_potentials_from_elements_at_0_K_eV": {"P": -0.7}, "in_equilibrium_with": ["the phases into which the crystal would decompose, in its place", "elemental In", "solid InAs from the Materials Project"], "adds_to_formation_energy_eV": 0.71}, "unpaired_electrons": {"+2": 1, "+1": 0, "0": 1}, "capture_of_a_carrier": {"charge_before": 1, "captures": "electron", "zero_phonon_line_eV": 0.59, "relaxation_energy_eV": 1.07, "mean_phonon_energy_meV": 15, "huang_rhys_factor": 72.2, "classical_barrier_to_nonradiative_capture_eV": 0.05, "emission_peak_if_radiative_eV": null, "emission_width_at_300_K_eV": null}}, "ground_state": {"method": "r²SCAN+rVV10", "program": "our DFT code", "energy_above_hull_meV_per_atom": 6, "magnetic_order": "none"}, "notes_on_the_results": {"notes": ["Charges from +3 to −3 were calculated, in a supercell of 48 atoms whose images lie 11.2 Å apart. There, at one mean-value k-point, away from Γ, VASP relaxed 24 defect structures with PBEsol, and then, with r²SCAN+rVV10, the best at each charge that the defect held. A relaxation stops, often at its first step in the second functional, once it is predicted to gain under 4 meV more in the first or 8 meV in the second, and that gain is counted. One that runs out of steps may have up to 50 meV left. The size correction (after Kumagai and Oba) uses a static permittivity of 13.9 to 14.0 by axis. Across a direct gap of only 0.54 eV that permittivity may be too large, and so the correction too small.", "Aligned by the mean electrostatic potential, HSE06's valence-band top lies 0.18 eV below r²SCAN+rVV10's, and its conduction-band bottom 0.14 eV above r²SCAN+rVV10's, whose gap is 0.51 eV with the supercell's settings. Unless it is said below, a deep level stays put while those edges move, so its depth changes by that edge's shift.", "No negative state was found to be stable in the gap (though the crossing (0/−1) lies only 0.35 eV inside the conduction band).", "At a charge of 0, with one unpaired electron and 60% of the atoms' spin on one P, it has 1 P at 2.14 Å and 1 In at 2.45 Å, and one P atom has moved 0.9 Å away from it. At a charge of +1, it has 1 P at 2.20 Å, 2 As at 2.47 to 2.79 Å and 1 In at 2.60 Å. At a charge of +2, with one unpaired electron and 33% of the atoms' spin on one P, it has 1 P at 2.27 Å and 2 As at 2.41 to 2.47 Å.", "At a charge of +3 it or the atoms near it can rearrange, but the best such structure that was found misses being stable by 0.14 eV where it comes nearest: it has 1 P at 2.39 Å and 3 As at 2.45 to 2.54 Å.", "These energies put the crystal 6 meV per atom above its competing phases of other formulas, which is within the functional's error, so it is taken as level with them, which narrows the chemical potentials' range or fixes them.", "At a charge of +1 the defect can capture an electron from the conduction-band bottom, which frees 0.59 eV. The atoms then move, by 9.8 amu^½ Å in mass-weighted distance, and give 1.07 eV to phonons, which is more than that, so it gives off no light. Of that relaxation, 0.03 eV is the correction for the cell's size, mostly for the ions' polarisation beyond it. The motion and its forces are only those within the cell. By the forces that set off that motion, the phonons' mean energy is 15 meV, and so the Huang–Rhys factor is 72. The two states' parabolas cross 0.05 eV up, which is the classical barrier to capture without light. Any error in HSE06's gap passes into these energies. Stiff modes rule the phonons' mean energy, so the Huang–Rhys factor is a lower bound. In our tests in GaN, this method's emission peaks were 0.15 to 0.9 eV too low.", "That near the valence-band top, and at so high a charge, (+2/+1) may not lie in the gap at all, given the error of the correction for the cell's size.", "With the Fermi level at the valence-band top, the formation energy is 7.28 eV at a charge of −2 and 9.10 eV at −3. By these runs those charges are never stable, and in a larger cell the defect may not keep them.", "The level (+2/+1) lies inside r²SCAN's own valence band, and would leave the gap if it moved with that edge to HSE06's. The charge +1 is stable by only 0.09 eV, which is within this method's error, so it may not be stable at all. Each charge's spin was chosen in PBEsol, at a k-point that splits degenerate levels, so a higher one may be the true one. Only its likeliest places were calculated, so a lower one may have been missed. Only the nearest neighbours are listed, so longer bonds may be left out.", "Another form of this crystal is 4 meV per atom lower, so this one may be unstable to a distortion that this supercell can't hold.", "The remaining notes are on the crystal's structure and ground state.", "At its size, the gap in r²SCAN+rVV10 is typically 20 to 40% too narrow, by our tests, and can be under half the real one."]}, "run_times": {"this_property": ["Our DFT code, r²SCAN single point, 2 runs (4 atoms): 6 s (108 k-points) and 7 s (392 k-points) on 4 vCPUs (AMD EPYC).", "Our DFT code, r²SCAN single point with band energies, 5 runs (4 atoms): from 6 s (242 k-points, bands at 19 k-points) to 13 s (242 k-points, bands at 150 k-points) on 4 vCPUs (AMD EPYC), summing to 38 s.", "Our DFT code, HSE06 single point with band energies (4 atoms, 196 k-points, bands at 2 k-points): 26 s on 16 vCPUs (AMD EPYC).", "Our DFT code, r²SCAN DFPT Γ-point phonons, permittivity and Born charges with their ground state (4 atoms, 392 k-points, further k-points of its own for the field's response): 47 s on 16 vCPUs (AMD EPYC).", "pydefect, finite-size charge corrections, 29 runs: 2 to 3 s each on 4 vCPUs (AMD EPYC), summing to 67 s.", "Its runs, timed or not, include those on the perfect crystal, and any on an element, but not those behind its hull of competing phases."]}}